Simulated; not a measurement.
{"series": "on α-cristobalite SiO₂(101) with 4.9 single silanols per nm²: first MCl₅ binds at O–H and loses Cl as HCl; then H₂O replaces the grafted group's Cl with OH, releasing HCl; and in this step H₂O replaces the grafted group's Cl with OH, releasing HCl", "what_changes": "the central atom M", "about": "These values are gathered from the members' own records, and the series may have further members that aren't given here. A pair of members is compared in the methods that have both. The methods disagree on it if two put it in opposite orders, each by more than any stated margin, and it's otherwise too close to tell if one is within that margin. Signs are counted likewise. A percentage is null where the mean size is within the margin. Agreement between methods doesn't show that they're right.", "quantities": [{"quantity": "the barrier from the lowest earlier minimum on the surface to the saddle, in eV", "methods_and_checks": [{"for": ["Mo"], "about": "Plane-wave PAW DFT on slabs in the DFT code, with no zero-point terms. A learned potential proposed the structures, r²SCAN+rVV10 converged them, and any other method is a single point on those. This sort of step missed our check against measurements. Against 4 measured apparent activation energies, of silanes with silica's OH and of water with Al–CH₃, with zero-point terms added, r²SCAN+rVV10 was off by 0.27 eV on average (31% of their mean size), and too low in 2. On the same structures the error was 0.26 eV (30%) in HSE06-D3(BJ), 0.28 eV (33%) in rev-vdW-DF2, 0.48 eV (56%) in RPBE. Of 5 differences over 0.3 eV between those cases, r²SCAN+rVV10 had the right sign in 3, and was off by 0.45 eV (55%) on average. One reference was measured in supercritical CO₂, and one is our slope through two measured rates. No barrier of a metal precursor, or on a nitride, was checked. As a rough test of energies, one molecule's ligand exchanges in r²SCAN+rVV10 released this share of a whole cycle's measured heat, which includes the film's condensation: 72% for Al₂O₃. RPBE has no dispersion term, so can put a state that dispersion binds, as it does a large adsorbed molecule, far too high. The methods' agreement is therefore also counted without it. A value “on a cluster” is a hybrid's on the slab, corrected to the named method on a cluster that is cut from it, and so isn't independent of that hybrid's."}, {"for": ["W"], "about": "Plane-wave PAW DFT on slabs in the DFT code, with no zero-point terms. A learned potential proposed the structures, r²SCAN+rVV10 converged them, and any other method is a single point on those. This sort of step missed our check against measurements. Against 4 measured apparent activation energies, of silanes with silica's OH and of water with Al–CH₃, with zero-point terms added, r²SCAN+rVV10 was off by 0.27 eV on average (31% of their mean size), and too low in 2. On the same structures the error was 0.26 eV (30%) in HSE06-D3(BJ), 0.28 eV (33%) in rev-vdW-DF2, 0.48 eV (56%) in RPBE. Of 5 differences over 0.3 eV between those cases, r²SCAN+rVV10 had the right sign in 3, and was off by 0.45 eV (55%) on average. One reference was measured in supercritical CO₂, and one is our slope through two measured rates. No barrier of a metal precursor, or on a nitride, was checked. As a rough test of energies, one molecule's ligand exchanges in r²SCAN+rVV10 released this share of a whole cycle's measured heat, which includes the film's condensation: 72% for Al₂O₃. RPBE has no dispersion term, so can put a state that dispersion binds, as it does a large adsorbed molecule, far too high. The methods' agreement is therefore also counted without it."}], "members": [{"member": "Mo", "r²SCAN+rVV10": 0.97, "CCSD(T) on a cluster": 1.1, "HSE06-D3(BJ)": 1.02, "rev-vdW-DF2": 0.9, "RPBE": 0.75, "ωB97M-V on a cluster": 1.08}, {"member": "W", "note": "Its own record lists a doubt.", "r²SCAN+rVV10": 1.11, "HSE06-D3(BJ)": 1.13, "rev-vdW-DF2": 1.01, "RPBE": 0.83, "ωB97M-V": 1.15}], "agreement": {"margin": 0.03, "all methods but CCSD(T) on a cluster and RPBE and ωB97M-V on a cluster": {"on_each_member's_sign": {"agree": 2, "disagree": 0}, "on_each_pair's_order": {"agree": 1, "disagree": 0}}, "all methods": {"on_each_member's_sign": {"agree": 2, "disagree": 0}, "on_each_pair's_order": {"agree": 1, "disagree": 0}}, "HSE06-D3(BJ) against r²SCAN+rVV10": {"on_each_member's_sign": {"agree": 2, "disagree": 0}, "on_each_pair's_order": {"agree": 1, "disagree": 0}, "mean_difference": 0.035, "mean_absolute_difference_as_percent_of_the_mean_size": 3.4, "mean_absolute_difference_in_changes_between_members_as_percent_of_their_mean_size": 21.4}, "rev-vdW-DF2 against r²SCAN+rVV10": {"on_each_member's_sign": {"agree": 2, "disagree": 0}, "on_each_pair's_order": {"agree": 1, "disagree": 0}, "mean_difference": -0.085, "mean_absolute_difference_as_percent_of_the_mean_size": 8.2, "mean_absolute_difference_in_changes_between_members_as_percent_of_their_mean_size": 21.4}, "RPBE against r²SCAN+rVV10": {"on_each_member's_sign": {"agree": 2, "disagree": 0}, "on_each_pair's_order": {"agree": 1, "disagree": 0}, "mean_difference": -0.25, "mean_absolute_difference_as_percent_of_the_mean_size": 24.0, "mean_absolute_difference_in_changes_between_members_as_percent_of_their_mean_size": 42.9}}}, {"quantity": "the largest rise on the whole way from the reactants to the products, any desorption included, in eV", "methods_and_checks": [{"for": ["Mo"], "about": "Plane-wave PAW DFT on slabs in the DFT code, with no zero-point terms. A learned potential proposed the structures, r²SCAN+rVV10 converged them, and any other method is a single point on those. This sort of step missed our check against measurements. Against 4 measured apparent activation energies, of silanes with silica's OH and of water with Al–CH₃, with zero-point terms added, r²SCAN+rVV10 was off by 0.27 eV on average (31% of their mean size), and too low in 2. On the same structures the error was 0.26 eV (30%) in HSE06-D3(BJ), 0.28 eV (33%) in rev-vdW-DF2, 0.48 eV (56%) in RPBE. Of 5 differences over 0.3 eV between those cases, r²SCAN+rVV10 had the right sign in 3, and was off by 0.45 eV (55%) on average. One reference was measured in supercritical CO₂, and one is our slope through two measured rates. No barrier of a metal precursor, or on a nitride, was checked. As a rough test of energies, one molecule's ligand exchanges in r²SCAN+rVV10 released this share of a whole cycle's measured heat, which includes the film's condensation: 72% for Al₂O₃. RPBE has no dispersion term, so can put a state that dispersion binds, as it does a large adsorbed molecule, far too high. The methods' agreement is therefore also counted without it. A value “on a cluster” is a hybrid's on the slab, corrected to the named method on a cluster that is cut from it, and so isn't independent of that hybrid's."}, {"for": ["W"], "about": "Plane-wave PAW DFT on slabs in the DFT code, with no zero-point terms. A learned potential proposed the structures, r²SCAN+rVV10 converged them, and any other method is a single point on those. This sort of step missed our check against measurements. Against 4 measured apparent activation energies, of silanes with silica's OH and of water with Al–CH₃, with zero-point terms added, r²SCAN+rVV10 was off by 0.27 eV on average (31% of their mean size), and too low in 2. On the same structures the error was 0.26 eV (30%) in HSE06-D3(BJ), 0.28 eV (33%) in rev-vdW-DF2, 0.48 eV (56%) in RPBE. Of 5 differences over 0.3 eV between those cases, r²SCAN+rVV10 had the right sign in 3, and was off by 0.45 eV (55%) on average. One reference was measured in supercritical CO₂, and one is our slope through two measured rates. No barrier of a metal precursor, or on a nitride, was checked. As a rough test of energies, one molecule's ligand exchanges in r²SCAN+rVV10 released this share of a whole cycle's measured heat, which includes the film's condensation: 72% for Al₂O₃. RPBE has no dispersion term, so can put a state that dispersion binds, as it does a large adsorbed molecule, far too high. The methods' agreement is therefore also counted without it."}], "members": [{"member": "Mo", "r²SCAN+rVV10": 1.4, "CCSD(T) on a cluster": 1.3, "HSE06-D3(BJ)": 1.32, "rev-vdW-DF2": 1.25, "RPBE": 0.75, "ωB97M-V on a cluster": 1.32}, {"member": "W", "note": "Its own record lists a doubt.", "r²SCAN+rVV10": 1.44, "HSE06-D3(BJ)": 1.4, "rev-vdW-DF2": 1.26, "RPBE": 0.83, "ωB97M-V": 1.41}], "agreement": {"margin": 0.03, "all methods but CCSD(T) on a cluster and RPBE and ωB97M-V on a cluster": {"on_each_member's_sign": {"agree": 2, "disagree": 0}, "on_each_pair's_order": {"agree": 0, "disagree": 0, "too_close_to_tell": 1}}, "all methods": {"on_each_member's_sign": {"agree": 2, "disagree": 0}, "on_each_pair's_order": {"agree": 0, "disagree": 0, "too_close_to_tell": 1}}, "HSE06-D3(BJ) against r²SCAN+rVV10": {"on_each_member's_sign": {"agree": 2, "disagree": 0}, "on_each_pair's_order": {"agree": 1, "disagree": 0}, "mean_difference": -0.06, "mean_absolute_difference_as_percent_of_the_mean_size": 4.2, "mean_absolute_difference_in_changes_between_members_as_percent_of_their_mean_size": 100.0}, "rev-vdW-DF2 against r²SCAN+rVV10": {"on_each_member's_sign": {"agree": 2, "disagree": 0}, "on_each_pair's_order": {"agree": 0, "disagree": 0, "too_close_to_tell": 1}, "mean_difference": -0.165, "mean_absolute_difference_as_percent_of_the_mean_size": 11.6, "mean_absolute_difference_in_changes_between_members_as_percent_of_their_mean_size": 75.0}, "RPBE against r²SCAN+rVV10": {"on_each_member's_sign": {"agree": 2, "disagree": 0}, "on_each_pair's_order": {"agree": 1, "disagree": 0}, "mean_difference": -0.63, "mean_absolute_difference_as_percent_of_the_mean_size": 44.4, "mean_absolute_difference_in_changes_between_members_as_percent_of_their_mean_size": 100.0}}}, {"quantity": "the saddle's energy from the gas, in eV", "methods_and_checks": [{"for": ["Mo"], "about": "Plane-wave PAW DFT on slabs in the DFT code, with no zero-point terms. A learned potential proposed the structures, r²SCAN+rVV10 converged them, and any other method is a single point on those. This sort of step missed our check against measurements. Against 4 measured apparent activation energies, of silanes with silica's OH and of water with Al–CH₃, with zero-point terms added, r²SCAN+rVV10 was off by 0.27 eV on average (31% of their mean size), and too low in 2. On the same structures the error was 0.26 eV (30%) in HSE06-D3(BJ), 0.28 eV (33%) in rev-vdW-DF2, 0.48 eV (56%) in RPBE. Of 5 differences over 0.3 eV between those cases, r²SCAN+rVV10 had the right sign in 3, and was off by 0.45 eV (55%) on average. One reference was measured in supercritical CO₂, and one is our slope through two measured rates. No barrier of a metal precursor, or on a nitride, was checked. As a rough test of energies, one molecule's ligand exchanges in r²SCAN+rVV10 released this share of a whole cycle's measured heat, which includes the film's condensation: 72% for Al₂O₃. RPBE has no dispersion term, so can put a state that dispersion binds, as it does a large adsorbed molecule, far too high. The methods' agreement is therefore also counted without it. A value “on a cluster” is a hybrid's on the slab, corrected to the named method on a cluster that is cut from it, and so isn't independent of that hybrid's."}, {"for": ["W"], "about": "Plane-wave PAW DFT on slabs in the DFT code, with no zero-point terms. A learned potential proposed the structures, r²SCAN+rVV10 converged them, and any other method is a single point on those. This sort of step missed our check against measurements. Against 4 measured apparent activation energies, of silanes with silica's OH and of water with Al–CH₃, with zero-point terms added, r²SCAN+rVV10 was off by 0.27 eV on average (31% of their mean size), and too low in 2. On the same structures the error was 0.26 eV (30%) in HSE06-D3(BJ), 0.28 eV (33%) in rev-vdW-DF2, 0.48 eV (56%) in RPBE. Of 5 differences over 0.3 eV between those cases, r²SCAN+rVV10 had the right sign in 3, and was off by 0.45 eV (55%) on average. One reference was measured in supercritical CO₂, and one is our slope through two measured rates. No barrier of a metal precursor, or on a nitride, was checked. As a rough test of energies, one molecule's ligand exchanges in r²SCAN+rVV10 released this share of a whole cycle's measured heat, which includes the film's condensation: 72% for Al₂O₃. RPBE has no dispersion term, so can put a state that dispersion binds, as it does a large adsorbed molecule, far too high. The methods' agreement is therefore also counted without it."}], "members": [{"member": "Mo", "r²SCAN+rVV10": -0.21, "CCSD(T) on a cluster": 0.01, "HSE06-D3(BJ)": -0.03, "rev-vdW-DF2": -0.16, "RPBE": 0.28, "ωB97M-V on a cluster": -0.04}, {"member": "W", "note": "Its own record lists a doubt.", "r²SCAN+rVV10": -0.11, "HSE06-D3(BJ)": -0.08, "rev-vdW-DF2": -0.09, "RPBE": 0.02, "ωB97M-V": -0.02}], "agreement": {"margin": 0.03, "all methods but CCSD(T) on a cluster and RPBE and ωB97M-V on a cluster": {"on_each_member's_sign": {"agree": 0, "disagree": 0, "too_close_to_tell": 2}, "on_each_pair's_order": {"agree": 0, "disagree": 1}}, "all methods": {"on_each_member's_sign": {"agree": 0, "disagree": 1, "too_close_to_tell": 1}, "on_each_pair's_order": {"agree": 0, "disagree": 1}}, "HSE06-D3(BJ) against r²SCAN+rVV10": {"on_each_member's_sign": {"agree": 1, "disagree": 0, "too_close_to_tell": 1}, "on_each_pair's_order": {"agree": 0, "disagree": 1}, "mean_difference": 0.105, "mean_absolute_difference_as_percent_of_the_mean_size": 65.6, "mean_absolute_difference_in_changes_between_members_as_percent_of_their_mean_size": 150.0}, "rev-vdW-DF2 against r²SCAN+rVV10": {"on_each_member's_sign": {"agree": 2, "disagree": 0}, "on_each_pair's_order": {"agree": 1, "disagree": 0}, "mean_difference": 0.035, "mean_absolute_difference_as_percent_of_the_mean_size": 21.9, "mean_absolute_difference_in_changes_between_members_as_percent_of_their_mean_size": 30.0}, "RPBE against r²SCAN+rVV10": {"on_each_member's_sign": {"agree": 0, "disagree": 1, "too_close_to_tell": 1}, "on_each_pair's_order": {"agree": 0, "disagree": 1}, "mean_difference": 0.31, "mean_absolute_difference_as_percent_of_the_mean_size": 193.8, "mean_absolute_difference_in_changes_between_members_as_percent_of_their_mean_size": 360.0}}}, {"quantity": "the adsorption energy, in eV", "methods_and_checks": [{"for": ["Mo"], "about": "Plane-wave PAW DFT on slabs in the DFT code, with no zero-point terms. A learned potential proposed the structures, r²SCAN+rVV10 converged them, and any other method is a single point on those. This sort of step missed our check against measurements. Against 4 measured apparent activation energies, of silanes with silica's OH and of water with Al–CH₃, with zero-point terms added, r²SCAN+rVV10 was off by 0.27 eV on average (31% of their mean size), and too low in 2. On the same structures the error was 0.26 eV (30%) in HSE06-D3(BJ), 0.28 eV (33%) in rev-vdW-DF2, 0.48 eV (56%) in RPBE. Of 5 differences over 0.3 eV between those cases, r²SCAN+rVV10 had the right sign in 3, and was off by 0.45 eV (55%) on average. One reference was measured in supercritical CO₂, and one is our slope through two measured rates. No barrier of a metal precursor, or on a nitride, was checked. As a rough test of energies, one molecule's ligand exchanges in r²SCAN+rVV10 released this share of a whole cycle's measured heat, which includes the film's condensation: 72% for Al₂O₃. RPBE has no dispersion term, so can put a state that dispersion binds, as it does a large adsorbed molecule, far too high. The methods' agreement is therefore also counted without it. A value “on a cluster” is a hybrid's on the slab, corrected to the named method on a cluster that is cut from it, and so isn't independent of that hybrid's."}, {"for": ["W"], "about": "Plane-wave PAW DFT on slabs in the DFT code, with no zero-point terms. A learned potential proposed the structures, r²SCAN+rVV10 converged them, and any other method is a single point on those. This sort of step missed our check against measurements. Against 4 measured apparent activation energies, of silanes with silica's OH and of water with Al–CH₃, with zero-point terms added, r²SCAN+rVV10 was off by 0.27 eV on average (31% of their mean size), and too low in 2. On the same structures the error was 0.26 eV (30%) in HSE06-D3(BJ), 0.28 eV (33%) in rev-vdW-DF2, 0.48 eV (56%) in RPBE. Of 5 differences over 0.3 eV between those cases, r²SCAN+rVV10 had the right sign in 3, and was off by 0.45 eV (55%) on average. One reference was measured in supercritical CO₂, and one is our slope through two measured rates. No barrier of a metal precursor, or on a nitride, was checked. As a rough test of energies, one molecule's ligand exchanges in r²SCAN+rVV10 released this share of a whole cycle's measured heat, which includes the film's condensation: 72% for Al₂O₃. RPBE has no dispersion term, so can put a state that dispersion binds, as it does a large adsorbed molecule, far too high. The methods' agreement is therefore also counted without it."}], "members": [{"member": "Mo", "r²SCAN+rVV10": -1.19, "CCSD(T) on a cluster": -1.09, "HSE06-D3(BJ)": -1.05, "rev-vdW-DF2": -1.06, "RPBE": -0.48, "ωB97M-V on a cluster": -1.12}, {"member": "W", "note": "Its own record lists a doubt. In its adsorbed state a bond of the surface's own has already changed.", "r²SCAN+rVV10": -1.21, "HSE06-D3(BJ)": -1.2, "rev-vdW-DF2": -1.1, "RPBE": -0.81, "ωB97M-V": -1.17}], "agreement": {"margin": 0.03, "all methods but CCSD(T) on a cluster and RPBE and ωB97M-V on a cluster": {"on_each_member's_sign": {"agree": 2, "disagree": 0}, "on_each_pair's_order": {"agree": 0, "disagree": 0, "too_close_to_tell": 1}}, "all methods": {"on_each_member's_sign": {"agree": 2, "disagree": 0}, "on_each_pair's_order": {"agree": 0, "disagree": 0, "too_close_to_tell": 1}}, "HSE06-D3(BJ) against r²SCAN+rVV10": {"on_each_member's_sign": {"agree": 2, "disagree": 0}, "on_each_pair's_order": {"agree": 0, "disagree": 0, "too_close_to_tell": 1}, "mean_difference": 0.075, "mean_absolute_difference_as_percent_of_the_mean_size": 6.2, "mean_absolute_difference_in_changes_between_members_as_percent_of_their_mean_size": null}, "rev-vdW-DF2 against r²SCAN+rVV10": {"on_each_member's_sign": {"agree": 2, "disagree": 0}, "on_each_pair's_order": {"agree": 0, "disagree": 0, "too_close_to_tell": 1}, "mean_difference": 0.12, "mean_absolute_difference_as_percent_of_the_mean_size": 10.0, "mean_absolute_difference_in_changes_between_members_as_percent_of_their_mean_size": null}, "RPBE against r²SCAN+rVV10": {"on_each_member's_sign": {"agree": 2, "disagree": 0}, "on_each_pair's_order": {"agree": 0, "disagree": 0, "too_close_to_tell": 1}, "mean_difference": 0.555, "mean_absolute_difference_as_percent_of_the_mean_size": 46.2, "mean_absolute_difference_in_changes_between_members_as_percent_of_their_mean_size": null}}}, {"quantity": "the reaction energy, in eV", "methods_and_checks": [{"for": ["Mo"], "about": "Plane-wave PAW DFT on slabs in the DFT code, with no zero-point terms. A learned potential proposed the structures, r²SCAN+rVV10 converged them, and any other method is a single point on those. This sort of step missed our check against measurements. Against 4 measured apparent activation energies, of silanes with silica's OH and of water with Al–CH₃, with zero-point terms added, r²SCAN+rVV10 was off by 0.27 eV on average (31% of their mean size), and too low in 2. On the same structures the error was 0.26 eV (30%) in HSE06-D3(BJ), 0.28 eV (33%) in rev-vdW-DF2, 0.48 eV (56%) in RPBE. Of 5 differences over 0.3 eV between those cases, r²SCAN+rVV10 had the right sign in 3, and was off by 0.45 eV (55%) on average. One reference was measured in supercritical CO₂, and one is our slope through two measured rates. No barrier of a metal precursor, or on a nitride, was checked. As a rough test of energies, one molecule's ligand exchanges in r²SCAN+rVV10 released this share of a whole cycle's measured heat, which includes the film's condensation: 72% for Al₂O₃. RPBE has no dispersion term, so can put a state that dispersion binds, as it does a large adsorbed molecule, far too high. The methods' agreement is therefore also counted without it. A value “on a cluster” is a hybrid's on the slab, corrected to the named method on a cluster that is cut from it, and so isn't independent of that hybrid's."}, {"for": ["W"], "about": "Plane-wave PAW DFT on slabs in the DFT code, with no zero-point terms. A learned potential proposed the structures, r²SCAN+rVV10 converged them, and any other method is a single point on those. This sort of step missed our check against measurements. Against 4 measured apparent activation energies, of silanes with silica's OH and of water with Al–CH₃, with zero-point terms added, r²SCAN+rVV10 was off by 0.27 eV on average (31% of their mean size), and too low in 2. On the same structures the error was 0.26 eV (30%) in HSE06-D3(BJ), 0.28 eV (33%) in rev-vdW-DF2, 0.48 eV (56%) in RPBE. Of 5 differences over 0.3 eV between those cases, r²SCAN+rVV10 had the right sign in 3, and was off by 0.45 eV (55%) on average. One reference was measured in supercritical CO₂, and one is our slope through two measured rates. No barrier of a metal precursor, or on a nitride, was checked. As a rough test of energies, one molecule's ligand exchanges in r²SCAN+rVV10 released this share of a whole cycle's measured heat, which includes the film's condensation: 72% for Al₂O₃. RPBE has no dispersion term, so can put a state that dispersion binds, as it does a large adsorbed molecule, far too high. The methods' agreement is therefore also counted without it."}], "members": [{"member": "Mo", "r²SCAN+rVV10": -0.06, "HSE06-D3(BJ)": 0.1, "rev-vdW-DF2": -0.03, "RPBE": 0.13}, {"member": "W", "note": "Its own record lists a doubt.", "r²SCAN+rVV10": -0.05, "HSE06-D3(BJ)": -0.01, "rev-vdW-DF2": -0.05, "RPBE": -0.15, "ωB97M-V": -0.08}], "agreement": {"margin": 0.03, "all methods but RPBE": {"on_each_member's_sign": {"agree": 0, "disagree": 1, "too_close_to_tell": 1}, "on_each_pair's_order": {"agree": 0, "disagree": 0, "too_close_to_tell": 1}}, "all methods": {"on_each_member's_sign": {"agree": 0, "disagree": 1, "too_close_to_tell": 1}, "on_each_pair's_order": {"agree": 0, "disagree": 0, "too_close_to_tell": 1}}, "HSE06-D3(BJ) against r²SCAN+rVV10": {"on_each_member's_sign": {"agree": 0, "disagree": 1, "too_close_to_tell": 1}, "on_each_pair's_order": {"agree": 0, "disagree": 0, "too_close_to_tell": 1}, "mean_difference": 0.1, "mean_absolute_difference_as_percent_of_the_mean_size": 181.8, "mean_absolute_difference_in_changes_between_members_as_percent_of_their_mean_size": null}, "rev-vdW-DF2 against r²SCAN+rVV10": {"on_each_member's_sign": {"agree": 1, "disagree": 0, "too_close_to_tell": 1}, "on_each_pair's_order": {"agree": 0, "disagree": 0, "too_close_to_tell": 1}, "mean_difference": 0.015, "mean_absolute_difference_as_percent_of_the_mean_size": 27.3, "mean_absolute_difference_in_changes_between_members_as_percent_of_their_mean_size": null}, "RPBE against r²SCAN+rVV10": {"on_each_member's_sign": {"agree": 1, "disagree": 1}, "on_each_pair's_order": {"agree": 0, "disagree": 0, "too_close_to_tell": 1}, "mean_difference": 0.045, "mean_absolute_difference_as_percent_of_the_mean_size": 263.6, "mean_absolute_difference_in_changes_between_members_as_percent_of_their_mean_size": null}}}]}